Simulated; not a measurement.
{"formula": "V5Ru6Pd", "space_group": "Immm", "property": "plasma frequency and Fermi velocity", "method": {"name": "r²SCAN", "program": "The DFT code and BoltzTraP2 26.3.1", "known_error": "In our tests on 28 metals, its plasma frequencies missed the measured ones by 13% in the median and were mostly too high, most of all in the magnets Fe and FeSn, at 1.7 and 2.6 times the measured."}, "notes": ["BoltzTraP2 interpolated the bands from 4063 irreducible k-points. The sums over the Fermi surface are at 300 K, without spin–orbit coupling. The plasma frequency is Drude's, unscreened. All electrons are taken to have one mean free path λ, which isn't calculated. Correlations that make electrons heavier are left out.", "These are the figures of the magnetic order that is given, and can change much with that order.", "The remaining notes are on the crystal's structure and ground state.", "r²SCAN can give a metal moments that are too large, or that the real one lacks, and can choose the wrong order."], "structure": {"cell": {"a": 4.174, "b": 6.287, "c": 12.404}, "sites": [["V", "2a", 0, 0, 0], ["V", "4i", 0, 0, 0.351], ["V", "4j", 0.5, 0, 0.1768], ["Ru", "4h", 0, 0.2784, 0.5], ["Ru", "8l", 0, 0.2315, 0.1715], ["Pd", "2d", 0.5, 0, 0.5]], "relaxed_in": "r²SCAN", "starting_structure": "a calculated one from the Alexandria database"}, "values": {"plasma_frequency_eV": 2.9, "rms_fermi_velocity_1e5_m_per_s": 2.51, "resistivity_times_mean_free_path_1e-16_ohm_m2": 16.8, "lowest_plasma_frequency_eV": 2.61, "highest_plasma_frequency_eV": 3.28, "resistivity_times_mean_free_path_along_best_axis_1e-16_ohm_m2": 13.6, "resistivity_times_mean_free_path_along_worst_axis_1e-16_ohm_m2": 20.9, "spin_polarisation_of_current_percent": 17}, "ground_state": {"method": "r²SCAN", "program": "dft", "energy_above_hull_meV_per_atom": 61, "magnetic_order": "ferromagnetic"}, "notes_on_the_results": {"notes": ["The plasma frequency is 3.28 eV along a, 2.77 along b and 2.61 along c, with a root mean square of 2.90.", "The resistivity times λ is 13.6 × 10⁻¹⁶ Ω m² along a, 17.5 along b and 20.9 along c, with a harmonic mean of 16.8.", "The mean plasma frequency is 2.22 eV for the majority spin and 1.87 eV for the minority spin, which add in squares. In these sums the two spins have 0.56 and 0.13 states per eV and atom, with root-mean-square velocities of 2.13 and 3.71 × 10⁵ m/s. With one relaxation time, the current's spin polarisation is 17%, in favour of the majority spin."]}, "run_times": {"this_property": ["r²SCAN single point with band energies, 21 runs (12 atoms, 540 k-points, spin-polarised): from 23 s (bands at 93 k-points) to 55 s (bands at 364 k-points) on 16 vCPUs (AMD EPYC), summing to 13 min.", "BoltzTraP2, band interpolation and Boltzmann transport, 4 runs (12 atoms, 21 bands): from 8 s (93 irreducible k-points) to 21 s (1,455 irreducible k-points) on 4 vCPUs (AMD EPYC), summing to 49 s.", "BoltzTraP2, band interpolation and Boltzmann transport (12 atoms, 21 bands, 4,063 irreducible k-points): 52 s on 32 vCPUs (AMD EPYC).", "Together these used 4.1 vCPU-hours."]}}